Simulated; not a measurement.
{"formula": "NaGaThCl6", "space_group": "P4_2nm", "property": "effective masses", "method": {"name": "r²SCAN+rVV10 without spin–orbit coupling or phonons, as the bare bands' conductivity masses, averaged over each edge's carriers at 300 K", "program": "The DFT code and BoltzTraP2 26.3.1"}, "notes": ["A carrier's mass is the harmonic mean over directions.", "The distance to the next band is the least at one k-point, among the states within 0.1 eV of the edge.", "A density-of-states mass gives the effective density of states at 300 K, and can lie under the conductivity mass where a band isn't parabolic.", "Values are capped at 50 mₑ. A heavier mass is only rough, and the interpolation's noise can make it far too light.", "In reality an actinide's 5f bands are much changed by spin–orbit coupling and by correlation, which are left out, so the figures for any edge that is made of them are only a rough guide.", "Coordinates of k are in the reciprocal axes of the conventional cell.", "The remaining notes are on the crystal's structure and ground state.", "The gap of a halide in r²SCAN+rVV10 is typically 25 to 35% too narrow, by our tests."], "caution": "Some of these results are doubtful; see the notes after them.", "structure": {"cell": {"a": 6.562, "c": 12.738}, "sites": [["Na", "2a", 0, 0, 0], ["Ga", "2a", 0, 0, 0.3319], ["Th", "2a", 0, 0, 0.6666], ["Cl", "4c", 0.1885, 0.1885, 0.8277], ["Cl", "4c", 0.2005, 0.2005, 0.5142], ["Cl", "4c", 0.2099, 0.2099, 0.1578]], "relaxed_in": "r²SCAN+rVV10", "starting_structure": "a calculated one from the Alexandria database"}, "values": {"electron_mass_mₑ": "over 50", "electron_masses_by_direction_mₑ": {"in the ab plane": "over 50", "along c": "over 50"}, "electron_density_of_states_mass_mₑ": 27, "effective_density_of_conduction_states_at_300_K_per_cm3": 3.5e+21, "conduction_bottom_at": "A", "distance_to_the_next_conduction_band_eV": 0.0, "hole_mass_mₑ": 2.9, "hole_masses_by_direction_mₑ": {"in the ab plane": 1.9, "along c": "over 50"}, "hole_density_of_states_mass_mₑ": 9.0, "effective_density_of_valence_states_at_300_K_per_cm3": 6.7e+20, "valence_top_at": "near k = (0.5, 0.02, 0.5)", "distance_to_the_next_valence_band_eV": 0.0}, "ground_state": {"method": "r²SCAN+rVV10", "program": "dft", "energy_above_hull_meV_per_atom": 102, "magnetic_order": "none"}, "notes_on_the_results": {"notes": ["Electrons, whose edge lies at A: 110 mₑ in the ab plane and 490 along c, with a harmonic mean of 150. Their density-of-states mass, with all bands and valleys, is 27.1 mₑ. Two bands meet at the edge, to within 5 meV.", "Holes, whose edge lies at a point near k = (0.5, 0.02, 0.5): 1.95 mₑ in the ab plane and 51 along c, with a harmonic mean of 2.87. Their density-of-states mass, with all bands and valleys, is 8.96 mₑ. At the edge's own wavevector, the next band lies 0.02 eV lower. Among the states within 0.1 eV of the edge, that vertical distance falls to zero.", "HSE06 puts the conduction bottom near k = (0.48, 0, 0), so the electrons' masses may differ from these.", "HSE06 puts the valence top near k = (0.48, 0, 0), so the holes' masses may differ from these."], "on_the_method": {"known_error": "We have no test on bands as narrow as its electrons', whose masses depend strongly on the functional, and whose real carriers often hop as small polarons."}}, "run_times": {"this_property": ["r²SCAN+rVV10 single point with band energies, 6 runs (18 atoms, 16 k-points): from 11 s (bands at 18 k-points) to 2.1 min (bands at 320 k-points) on 16 vCPUs (Intel Xeon), summing to 6.2 min.", "r²SCAN+rVV10 single point with band energies (18 atoms, 16 k-points, bands at 1 k-point): 19 s on 4 vCPUs (Intel Xeon).", "BoltzTraP2, band interpolation and Boltzmann transport (18 atoms, 16 bands, 380 irreducible k-points): 11 s on 4 vCPUs (AMD EPYC).", "Together these used 1.7 vCPU-hours."]}}